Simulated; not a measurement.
{"formula": "SrAu2Br8", "space_group": "I422", "property": "refractive index and optical absorption", "method": {"name": "r²SCAN+rVV10 by independent particles, moved to HSE06's gap, without excitons, local fields, phonons or spin–orbit coupling", "program": "dft", "known_error": "In our tests on 54 crystals with direct gaps over 1.2 eV, it missed the refractive index measured below the gap by 3% on average, while Abbe numbers were about a quarter too high, and absorption near the edge was often only half the measured."}, "notes": ["If p, d or f levels of Au form a band edge, spin–orbit coupling mixes them, which can brighten a weak or forbidden transition, though not one that parity forbids, and can shrink the spread between polarisations.", "The onsets share the error of HSE06's gap. In our one test on a compound with trivalent Cu, Ag or Au, the mixed-valent AgO, HSE06's gap was a few tenths of an eV narrower than the measured one, though it often overstates other metals' gaps between d levels.", "Coordinates of k are in the reciprocal axes of the conventional cell."], "caution": "The crystal's structure or ground state is in some doubt; see the notes after the results.", "values": {"refractive_index_at_long_wavelengths": 2.37, "electronic_permittivity": 5.6, "refractive_index_at_589_nm": 3.01, "refractive_index_at_589_nm_by_polarisation": {"across c": 2.47, "along c": 3.87}, "birefringence_at_long_wavelengths": 0.362, "birefringence_at_589_nm": 1.404, "abbe_number": null, "onset_of_direct_absorption_at_1_per_μm_eV": 1.75, "onset_above_band_gap_eV": 0.19, "onset_of_direct_absorption_at_10_per_μm_eV": 2.1, "direct_absorption_at_589_nm_per_μm": 10, "efficiency_of_an_ideal_solar_cell_0.5_μm_thick_by_direct_absorption_percent": 24.7}, "structure": {"cell": {"a": 7.276, "c": 12.896}, "sites": [["Sr", "2a", 0, 0, 0], ["Au", "4d", 0, 0.5, 0.25], ["Br", "16k", 0.1645, 0.3195, 0.6184]], "relaxed_in": "r²SCAN+rVV10", "starting_structure": "a calculated one from the Alexandria database"}, "ground_state": {"method": "r²SCAN+rVV10", "program": "dft", "energy_above_hull_meV_per_atom": 17, "magnetic_order": "none"}, "notes_on_the_results": {"notes": ["Every transition is moved up by 0.69 eV, which makes the least direct gap 1.67 eV, as in HSE06. The band gap in HSE06 is 1.57 eV, and without phonons nothing is absorbed between the two.", "The transition across r²SCAN+rVV10's least direct gap, at the zone-boundary point k = (0.5, 0.5, 0), is forbidden or nearly so: its Kane energy 2|p|²/m is under 0.01 eV. The first transition at that point whose mean Kane energy is 1 eV or more lies 1.23 eV higher.", "Some polarisation reaches 1 per μm at 1.74 eV, and at 1.97 eV all of them do, a spread of 0.23 eV. By axis, it is first reached at 1.74 eV across c and 1.97 eV along c.", "Up to 9 eV, the mean ε₂, smoothed by 0.1 eV, has peaks of 5.3 at 2.8 eV, 5.2 at 4.2 eV, 5.4 at 7.7 eV and 5.4 at 8.1 eV.", "Light of 589 nm lies above the direct gap, so the index there is the real part of a complex one, which we haven't tested and which can change fast with the wavelength. The mean index doesn't rise from 656 nm to 486, where it is 2.90 and 2.62, so it has no Abbe number.", "Sunlight (AM1.5G) offers 26.7 mA/cm² above the band gap of 1.57 eV, of which a film 500 nm thick on a mirror, with no reflection at its front, absorbs 21.3 by direct transitions. With only the radiative loss of a perfect absorber with that gap, a film's efficiency would be 24.7%.", "Spin–orbit coupling, which is left out, narrows the band gap by 0.09 eV, but hardly changes the least direct one.", "In hindsight, the test on AgO probably shows no error of HSE06's.", "The remaining notes are on the crystal's structure and ground state.", "In our tests on compounds of Rh, Ir, Pd, Pt or Au with oxygen or a halogen, so narrow a gap in r²SCAN+rVV10 was typically 45 to 65% narrower than HSE06's, which may itself be too wide."]}, "run_times": {"this_property": ["HSE06 single point with band energies (11 atoms, 75 k-points, bands at 8 k-points): 53 s on 16 vCPUs (Intel Xeon).", "r²SCAN+rVV10 single point with independent-particle optics (11 atoms, 5×5×5 k-mesh, 117 bands, k·p interpolation between the k-points): 1.9 min on 4 vCPUs (Intel Xeon).", "r²SCAN+rVV10 single point with independent-particle optics (11 atoms, 5×5×5 k-mesh, 1 k-point for the optics, 24 empty bands): 62 s on 4 vCPUs (Intel Xeon).", "Together these used 26 vCPU-minutes."]}}